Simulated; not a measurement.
{"formula": "BiInGeO5", "space_group": "C2/c", "property": "band gap under pressure", "method": {"name": "r²SCAN, from cells of slightly less and more volume with the shape and atoms relaxed, at 0 K", "program": "dft", "known_error": "In our tests of r²SCAN on nine mostly stiff crystals without moments, the gap's dE/d ln V was on average 1.0 eV from the measured one and its dE/dP 7 meV per GPa, though a soft crystal's error per GPa can be many times that."}, "notes": ["The slopes leave out spin–orbit coupling, which can change them.", "The remaining notes are on the crystal's structure and ground state.", "With spin–orbit coupling a gap in r²SCAN is usually too narrow, so it needn't be nearer the real one than the gap without."], "caution": "Some of these results are doubtful; see the notes after them.", "values": {"gap_slope_with_pressure_meV_per_GPa": 44.6, "gap_slope_with_log_volume_eV": -4.82, "least_direct_gap_slope_with_log_volume_eV": -4.75, "hydrostatic_bulk_modulus_GPa": 108}, "structure": {"cell": {"a": 6.829, "b": 9.522, "c": 7.223, "beta": 112.88}, "sites": [["Bi", "4e", 0, 0.3184, 0.25], ["In", "4a", 0, 0, 0], ["Ge", "4e", 0, 0.6741, 0.25], ["O", "4e", 0, 0.0971, 0.25], ["O", "8f", 0.1184, 0.2183, 0.6192], ["O", "8f", 0.177, 0.4317, 0.9387]], "relaxed_in": "r²SCAN", "starting_structure": "a calculated one from the Alexandria database"}, "ground_state": {"method": "r²SCAN", "program": "dft", "energy_above_hull_meV_per_atom": 50, "band_gap_eV": 3.23, "band_gap_with_spin_orbit_eV": 2.82, "magnetic_order": "none"}, "notes_on_the_results": {"notes": ["With 2% less and more volume (steps of 0.02 in ln V), and the shape and atoms relaxed, the pressure changes by +2.27 and −2.05 GPa, which is a bulk modulus of 108 GPa. Each 1% of volume changes a by 0.39%, b by 0.24% and c by 0.47%, and the angles too.", "The r²SCAN gap changes by +101 meV when squeezed and by −92 meV when stretched, so dE/d ln V is −4.82 eV and dE/dP is 44.6 meV per GPa.", "The least direct gap changes by +99 meV when squeezed and by −91 meV when stretched, so its dE/d ln V is −4.75 eV and its dE/dP is 44.0 meV per GPa.", "A small strain leads to a lower energy, so the structure may be unstable, and these results are for it with its symmetry kept.", "The remaining notes are on the crystal's structure and ground state.", "Without spin–orbit coupling, a wide gap in r²SCAN of an oxide of Bi is typically within about 10% of the measured edge of absorption."]}, "run_times": {"this_property": ["r²SCAN relaxation in a fixed cell, 9 runs (16 atoms, 175 k-points): from 7 s (2 steps) to 32 s (5 steps) on 16 vCPUs, summing to 2.8 min.", "r²SCAN single point with band energies, 3 runs (16 atoms, 45 k-points): from 4 s (bands at 62 k-points) to 9 s (bands at 60 k-points) on 16 vCPUs, summing to 20 s.", "Together these used 50 vCPU-minutes."]}}